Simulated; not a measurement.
{"formula": "MgIn6Sn2", "space_group": "P-3m1", "property": "plasma frequency and Fermi velocity", "method": {"name": "r²SCAN", "program": "The DFT code and BoltzTraP2 26.3.1", "known_error": "In our tests on 28 metals, its plasma frequencies missed the measured ones by 13% in the median and were mostly too high, most of all in the magnets Fe and FeSn, at 1.7 and 2.6 times the measured."}, "notes": ["BoltzTraP2 interpolated the bands from 2004 irreducible k-points. The sums over the Fermi surface are at 300 K, without spin–orbit coupling. The plasma frequency is Drude's, unscreened. All electrons are taken to have one mean free path λ, which isn't calculated. Correlations that make electrons heavier are left out.", "The remaining notes are on the crystal's structure and ground state.", "r²SCAN puts grey tin, the reference for Sn, about 0.1 eV per atom too far below white tin, the metal (against the real difference in Mehl et al., arXiv:2010.07168). So a metal's formation energy can be about 0.1 eV too high for each Sn atom, as our fit to measured intermetallics also finds, with a wide scatter. That changes its energy above the hull only where elemental Sn is a competing phase."], "values": {"plasma_frequency_eV": 5.61, "rms_fermi_velocity_1e5_m_per_s": 9.57, "resistivity_times_mean_free_path_1e-16_ohm_m2": 16.6, "lowest_plasma_frequency_eV": 3.63, "highest_plasma_frequency_eV": 6.38, "resistivity_times_mean_free_path_along_best_axis_1e-16_ohm_m2": 13.4, "resistivity_times_mean_free_path_along_worst_axis_1e-16_ohm_m2": 30.9}, "structure": {"cell": {"a": 5.309, "c": 9.747}, "sites": [["Mg", "1a", 0, 0, 0], ["In", "2c", 0, 0, 0.3312], ["In", "2d", "1/3", "2/3", 0.1409], ["In", "2d", "1/3", "2/3", 0.5144], ["Sn", "2d", "1/3", "2/3", 0.8261]], "relaxed_in": "r²SCAN", "starting_structure": "a calculated one from the Alexandria database"}, "ground_state": {"method": "r²SCAN", "program": "dft", "energy_above_hull_meV_per_atom": 92, "magnetic_order": "none"}, "notes_on_the_results": {"notes": ["The plasma frequency is 6.38 eV in the ab plane and 3.63 along c, with a root mean square of 5.61. On their own k-mesh, these sums have 0.35 states per eV and atom at the Fermi level.", "The resistivity times λ is 13.4 × 10⁻¹⁶ Ω m² in the ab plane and 30.9 along c, with a harmonic mean of 16.6."]}, "run_times": {"this_property": ["r²SCAN single point with band energies (9 atoms, 243 k-points, bands at 44 k-points): 20 s on 4 vCPUs (AMD EPYC).", "r²SCAN single point with band energies, 8 runs (9 atoms, 243 k-points): from 10 s (bands at 107 k-points) to 54 s (bands at 2,004 k-points) on 16 vCPUs (AMD EPYC), summing to 2.6 min.", "BoltzTraP2, band interpolation and Boltzmann transport, 5 runs (9 atoms, 9 bands): from 15 s (107 irreducible k-points) to 53 s (2,004 irreducible k-points) on 4 vCPUs (AMD EPYC), summing to 2.3 min.", "Together these used 52 vCPU-minutes."]}}